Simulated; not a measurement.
{"formula": "KBr", "space_group": "Pm-3m", "property": "lattice thermal conductivity", "of": {"temperature_K": 600}, "method": {"name": "the phonons' Boltzmann equation with three-phonon, four-phonon and isotope scattering, and wave-like tunnelling between branches, on forces from r²SCAN+rVV10", "program": "The DFT code, phono3py 4.13 and FourPhonon 1.3, with our own scripts for the force constants", "known_error": "In our tests near 300 K, some in PBEsol, crystals that were too anharmonic for this method or had imaginary modes came out at 0.3 to 4 times the measured value."}, "notes": ["Wavevectors q are in the reciprocal axes of the conventional cell.", "The remaining notes are on the crystal's structure and ground state.", "A real form can lie above another if it is made at high pressure or temperature. DFT can also misrank two forms, as r²SCAN puts rutile above anatase, and hcp Co above bcc.", "The gap of a halide in r²SCAN+rVV10 is typically 25 to 35% too narrow, by our tests."], "caution": "Some of these results are doubtful; see the notes after them.", "structure": {"cell": {"a": 3.931}, "sites": [["K", "1a", 0, 0, 0], ["Br", "1b", 0.5, 0.5, 0.5]], "relaxed_in": "r²SCAN+rVV10", "starting_structure": "a calculated one from the Materials Project"}, "values": {"conductivity_W_per_m_K": null}, "ground_state": {"method": "r²SCAN+rVV10", "program": "dft", "energy_above_hull_meV_per_atom": 33, "magnetic_order": "none"}, "notes_on_the_results": {"notes": ["The conductivity isn't settled, since in displacements as large as thermal motion's at 600 K the cubic forces are 35.8% of the harmonic ones, and we trust force constants of the lattice at rest only up to 30%. The fitted force constants give no imaginary phonon.", "Its phonons' widths are on average 18.7% of their frequencies, counting none as over 100%, where we trust this perturbation theory only up to 8%. Without four-phonon scattering, whose calculated rates are unsure once they are so high, the mean width would be 10.4%. The solution itself came to 0.65 W/(m K), as a mean over directions. That and the figures below may be far off, and count as no values. In our tests, crystals that were too anharmonic mostly came out at 0.4 to 0.9 times their measured conductivities, but CuI at 4 times. The force constants were fitted to the forces in 72 randomly displaced supercells, with Born charges found by perturbation theory with r²SCAN.", "The heat capacity is 1.36 MJ/(m³ K). In displacements as large as classical thermal motion's, the cubic forces are 36% of the harmonic ones. The strongest bonds set that figure, which says little of a loosely held atom. Over all the modes, most of which carry little heat, the phonons' widths are on average 18.7% of their frequencies, and would be 10.4% without four-phonon scattering. Four-phonon collisions make 38% of the scattering of those that carry the heat.", "Half of the heat is carried by phonons below 57 cm⁻¹, and nine tenths below 90, in a spectrum that reaches 161. Half is carried by free paths of over 2.5 nm, in modes that hold 4.0% of the heat capacity. Half is carried by phonons that are faster than 2.0 km/s, and half by those that live longer than 1.3 ps. These medians follow whichever modes still carry the heat, so more scattering can raise them.", "By frequency, in steps of 20 cm⁻¹ from zero, the shares of the heat are 17, 15, 23, 26, 13 and 3%, with 3% above 120. By branch, counted from the lowest at each wavevector, they are 19, 39, 32, 5, 3 and 3%.", "These are the 8 modes with the largest shares of the heat on this mesh of 9,261 wavevectors, each with its number of equivalent wavevectors, its frequency, speed and lifetime, and their joint share: branch 3 at q = (1/21, 0, 0), ×6, 16 cm⁻¹, 3.8 km/s, 28 ps, 6.2%; branch 2 at q = (1/21, 1/21, 0), ×12, 14 cm⁻¹, 2.5 km/s, 26 ps, 4.1%; branch 3 at q = (2/21, 1/21, 0), ×24, 32 cm⁻¹, 3.6 km/s, 3.3 ps, 1.6%; branch 3 at q = (1/21, 1/21, 0), ×12, 19 cm⁻¹, 3.3 km/s, 5.7 ps, 1.6%; branch 2 at q = (2/21, 1/21, 0), ×24, 19 cm⁻¹, 2.7 km/s, 4.2 ps, 1.2%; branch 3 at q = (2/21, 1/21, 1/21), ×24, 33 cm⁻¹, 3.5 km/s, 2.3 ps, 1.0%; branch 2 at q = (2/21, 2/21, 1/21), ×24, 29 cm⁻¹, 2.3 km/s, 5.2 ps, 1.0%; branch 2 at q = (1/7, 2/21, 1/21), ×48, 33 cm⁻¹, 2.5 km/s, 2.1 ps, 1.0%. The modes nearest Γ also stand for the longer waves that the mesh misses, so their shares, and those of the lowest frequencies, depend on the mesh. The four-phonon rates are sampled at random, so the lifetime and share of a mode that is scattered mostly that way can be far off.", "It would be 71% higher without four-phonon scattering, the same with one isotope of each element, and 1% lower by relaxation times, which treat every collision as resisting the flow. Tunnelling between modes gives 17% of it, or 0.11 W/(m K), which is left out of the shares of the heat above. Our own correction for the longest sound waves, which phono3py's mesh samples poorly, gives 5% of the conductivity. In grains of 100 nm, whose walls scatter every phonon, it is 0.60 W/(m K), or 92% as much. That includes 0.11 W/(m K) of tunnelling, which was calculated again with the walls' scattering added to the modes' widths. Of the heat in those grains, tunnelling aside, half is carried below 60 cm⁻¹ and nine tenths below 91, and the lowest three branches carry 89%. Tunnelling isn't calculated again for the mean values without four-phonon scattering and with one isotope of each element, but is held at 0.11 W/(m K).", "By the fitted force constants, the lowest optical mode at Γ is 103 cm⁻¹, with 67% of its kinetic energy on K and 33% on Br; and the lowest mode of the waves that double the cell, at M, is 46 cm⁻¹, with 100% of its kinetic energy on Br. A mode can be low because its atoms are heavy, so these shares needn't show which atom is held most loosely.", "At 600 K its phonons are strongly damped. Heat then also shifts their frequencies, which is left out, and can change the value by a third or more.", "A separate calculation of its harmonic spectrum, by frozen waves, found no imaginary mode at its own wavevectors.", "The remaining notes are on the crystal's structure and ground state.", "The crystal lies 33 meV per atom above another structure of this formula, a measured one (COD 9008650) in space group Fm-3m."]}, "run_times": {"this_property": ["Drawing of randomly displaced supercells: 1 s on 4 vCPUs (AMD EPYC).", "r²SCAN+rVV10 single point, 66 runs: from 17 s (18 atoms, 2×2×2 k-mesh) to 30 s (26 atoms, 8 k-points) on 4 vCPUs (Intel Xeon), summing to 25 min.", "r²SCAN+rVV10 single point, 10 runs: from 5 s (28 atoms, 2×2×2 k-mesh) to 8 s (30 atoms, 2×2×2 k-mesh) on 16 vCPUs, summing to 63 s.", "r²SCAN DFPT permittivity and Born charges with their ground state (2 atoms, 128 k-points, further k-points of its own for the field's response): 10 s on 4 vCPUs (Intel Xeon).", "phono3py and FourPhonon, phonon Boltzmann transport with three-phonon scattering and randomly sampled four-phonon processes, after a fit of force constants to given forces (2 atoms, 9,261 three-phonon q-points): 3.2 min on 16 vCPUs (AMD EPYC).", "Together these used 2.8 vCPU-hours."]}}